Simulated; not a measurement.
{"formula": "HgIn2F2", "space_group": "I4/mmm", "property": "electric field gradients and quadrupole couplings", "method": {"name": "r²SCAN", "program": "dft", "known_error": "These runs use's own PAW data, which differ from the ground state's."}, "notes": ["The gradients are for atoms at rest. Vzz is the tensor's principal value of largest size. A coupling is the size of eQVzz/h, for the isotope's tabulated quadrupole moment Q (Stone, IAEA, INDC(NDS)-0833, 2021).", "Spin–orbit coupling is left out, which can move the gradients at and beside Hg and In. In our tests it moved some heavy elements' by next to nothing, and Bi's in Bi₂Se₃ by over half.", "We haven't compared a gradient at Hg with measurement, so the known error doesn't cover it."], "caution": "Some of these results are doubtful; see the notes after them.", "values": {"sites": {"Hg": {"Vzz_1e21_V_per_m2": 4.73, "asymmetry": 0.0, "Vzz_axis": "along c", "isotope": "201Hg", "quadrupole_coupling_size_MHz": 44.2, "highest_NQR_line_MHz": 22.1}, "In": {"Vzz_1e21_V_per_m2": -6.53, "asymmetry": 0.0, "isotope": "115In", "quadrupole_coupling_size_MHz": 122, "highest_NQR_line_MHz": 20.3}, "F": {"Vzz_1e21_V_per_m2": 0.79, "asymmetry": 0.0}}}, "structure": {"cell": {"a": 3.917, "c": 13.877}, "sites": [["Hg", "2a", 0, 0, 0], ["In", "4e", 0, 0, 0.3537], ["F", "4d", 0, 0.5, 0.25]], "relaxed_in": "r²SCAN", "starting_structure": "a calculated one from the Alexandria database"}, "ground_state": {"method": "r²SCAN", "program": "dft", "energy_above_hull_meV_per_atom": 36, "magnetic_order": "none"}, "notes_on_the_results": {"notes": ["At In and F, a coarser mesh of k-points may change the gradient by up to a quarter, or by 0.04 × 10²¹ V/m² where it is small."]}, "run_times": {"this_property": ["r²SCAN single point with electric field gradients (5 atoms, 3,888 k-points): 16 s on 4 vCPUs (Intel Xeon).", "r²SCAN single point with electric field gradients on a coarser k-mesh as a check (5 atoms, 1,728 k-points): 7 s on 4 vCPUs (AMD EPYC).", "Together these used 92 vCPU-seconds."]}}